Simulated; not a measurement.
{"formula": "Zn2P4O12·8H2O", "space_group": "P-1", "property": "electric field gradients and quadrupole couplings", "method": {"name": "r²SCAN", "program": "dft", "known_error": "In our tests on 74 crystals, 83 quadrupole couplings of various elements lay typically 10% from the measured ones, and within 25% four times in five, though small ones can be far off."}, "notes": ["The gradients are for atoms at rest. Vzz is the tensor's principal value of largest size. A coupling is the size of eQVzz/h, for the isotope's tabulated quadrupole moment Q (Stone, IAEA, INDC(NDS)-0833, 2021). A site's number counts its element's sites in the structure's order.", "Our tests had no ²H. Where water or a CH₃, NH₃ or NH₄ group turns, a measured coupling is an average, and can be far smaller.", "The remaining notes are on the crystal's structure and ground state.", "A real form can lie above another if it is made at high pressure or temperature. DFT can also misrank two forms, as r²SCAN puts rutile above anatase, and hcp Co above bcc.", "The gap in r²SCAN is typically 20 to 30% too narrow, by our tests."], "caution": "Some of these results are doubtful; see the notes after them.", "structure": {"cell": {"a": 7.066, "b": 7.121, "c": 8.619, "alpha": 101.37, "beta": 106.19, "gamma": 96.43}, "sites": [["Zn", "1a", 0, 0, 0], ["Zn", "1g", 0, 0.5, 0.5], ["H", "2i", 0.0228, 0.3553, 0.7778], ["H", "2i", 0.1685, 0.5441, 0.2601], ["H", "2i", 0.1997, 0.7724, 0.8679], ["H", "2i", 0.2527, 0.324, 1.0216], ["H", "2i", 0.2702, 0.1704, 0.8721], ["H", "2i", 0.3323, 0.8755, 0.0542], ["H", "2i", 0.4214, 0.652, 0.1802], ["H", "2i", 0.4868, 0.4789, 0.712], ["P", "2i", 0.2703, 0.1749, 0.4157], ["P", "2i", 0.34, 0.9054, 0.6302], ["O", "2i", 0.0452, 0.5605, 0.2872], ["O", "2i", 0.1679, 0.1314, 0.2351], ["O", "2i", 0.1729, 0.2227, 0.9225], ["O", "2i", 0.1975, 0.8133, 0.9826], ["O", "2i", 0.2027, 0.7487, 0.6566], ["O", "2i", 0.2429, 0.3515, 0.5275], ["O", "2i", 0.2143, 0.9851, 0.4796], ["O", "2i", 0.395, 0.5221, 0.1972], ["O", "2i", 0.4461, 0.0705, 0.7771], ["O", "2i", 0.5082, 0.1949, 0.4521]], "relaxed_in": "r²SCAN", "starting_structure": "a measured one from the Crystallography Open Database"}, "values": {"sites": {"Zn1": {"Vzz_1e21_V_per_m2": 4.46, "asymmetry": 0.57, "Vzz_axis": "towards a neighbouring O", "isotope": "67Zn", "quadrupole_coupling_size_MHz": 13.2, "highest_NQR_line_MHz": 3.74}, "Zn2": {"Vzz_1e21_V_per_m2": -1.85, "asymmetry": 0.17, "Vzz_axis": "towards a neighbouring O", "isotope": "67Zn", "quadrupole_coupling_size_MHz": 5.46, "highest_NQR_line_MHz": 1.63}, "H1": {"Vzz_1e21_V_per_m2": 3.6, "asymmetry": 0.14, "isotope": "2H", "quadrupole_coupling_size_MHz": 0.249, "highest_NQR_line_MHz": 0.195}, "H2": {"Vzz_1e21_V_per_m2": 3.52, "asymmetry": 0.15, "isotope": "2H", "quadrupole_coupling_size_MHz": 0.243, "highest_NQR_line_MHz": 0.192}, "H3": {"Vzz_1e21_V_per_m2": 3.45, "asymmetry": 0.11, "isotope": "2H", "quadrupole_coupling_size_MHz": 0.238, "highest_NQR_line_MHz": 0.185}, "H4": {"Vzz_1e21_V_per_m2": 3.36, "asymmetry": 0.11, "isotope": "2H", "quadrupole_coupling_size_MHz": 0.232, "highest_NQR_line_MHz": 0.18}, "H5": {"Vzz_1e21_V_per_m2": 3.43, "asymmetry": 0.12, "isotope": "2H", "quadrupole_coupling_size_MHz": 0.237, "highest_NQR_line_MHz": 0.185}, "H6": {"Vzz_1e21_V_per_m2": 3.51, "asymmetry": 0.09, "isotope": "2H", "quadrupole_coupling_size_MHz": 0.243, "highest_NQR_line_MHz": 0.188}, "H7": {"Vzz_1e21_V_per_m2": 3.97, "asymmetry": 0.1, "isotope": "2H", "quadrupole_coupling_size_MHz": 0.274, "highest_NQR_line_MHz": 0.213}, "H8": {"Vzz_1e21_V_per_m2": 3.77, "asymmetry": 0.12, "isotope": "2H", "quadrupole_coupling_size_MHz": 0.26, "highest_NQR_line_MHz": 0.203}, "P1": {"Vzz_1e21_V_per_m2": -7.56, "asymmetry": 0.71}, "P2": {"Vzz_1e21_V_per_m2": -6.94, "asymmetry": 0.56}, "O1": {"Vzz_1e21_V_per_m2": -15.5, "asymmetry": 0.59, "isotope": "17O", "quadrupole_coupling_size_MHz": 9.62, "highest_NQR_line_MHz": 2.73}, "O2": {"Vzz_1e21_V_per_m2": 9.87, "asymmetry": 0.12, "isotope": "17O", "quadrupole_coupling_size_MHz": 6.11, "highest_NQR_line_MHz": 1.83}, "O3": {"Vzz_1e21_V_per_m2": -12.1, "asymmetry": 0.84, "isotope": "17O", "quadrupole_coupling_size_MHz": 7.47, "highest_NQR_line_MHz": 2.03}, "O4": {"Vzz_1e21_V_per_m2": -12.4, "asymmetry": 0.82, "isotope": "17O", "quadrupole_coupling_size_MHz": 7.7, "highest_NQR_line_MHz": 2.1}, "O5": {"Vzz_1e21_V_per_m2": 8.66, "asymmetry": 0.25, "isotope": "17O", "quadrupole_coupling_size_MHz": 5.36, "highest_NQR_line_MHz": 1.59}, "O6": {"Vzz_1e21_V_per_m2": 8.76, "asymmetry": 0.31, "isotope": "17O", "quadrupole_coupling_size_MHz": 5.42, "highest_NQR_line_MHz": 1.6}, "O7": {"Vzz_1e21_V_per_m2": 13.4, "asymmetry": 0.45, "isotope": "17O", "quadrupole_coupling_size_MHz": 8.28, "highest_NQR_line_MHz": 2.39}, "O8": {"Vzz_1e21_V_per_m2": -14.1, "asymmetry": 0.77, "isotope": "17O", "quadrupole_coupling_size_MHz": 8.74, "highest_NQR_line_MHz": 2.4}, "O9": {"Vzz_1e21_V_per_m2": 8.34, "asymmetry": 0.17, "isotope": "17O", "quadrupole_coupling_size_MHz": 5.16, "highest_NQR_line_MHz": 1.54}, "O10": {"Vzz_1e21_V_per_m2": 13.8, "asymmetry": 0.25, "isotope": "17O", "quadrupole_coupling_size_MHz": 8.56, "highest_NQR_line_MHz": 2.54}}}, "ground_state": {"method": "r²SCAN", "program": "dft", "energy_above_hull_meV_per_atom": 22, "magnetic_order": "none"}, "notes_on_the_results": {"notes": ["Where the asymmetry is near 1, Vzz's sign and axis say little.", "The remaining notes are on the crystal's structure and ground state.", "The crystal lies 22 meV per atom above another structure of this formula, one from the Materials Project in space group P2_1/c."]}, "run_times": {"this_property": ["r²SCAN single point with electric field gradients (42 atoms, 120 k-points): 17 s on 16 vCPUs (AMD EPYC)."]}}